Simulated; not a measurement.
{"formula": "NpC", "space_group": "R-3m", "property": "electric field gradients and quadrupole couplings", "method": {"name": "r²SCAN", "program": "dft", "known_error": "In our tests on 74 crystals, none a known magnet or with a U, 83 quadrupole couplings lay typically 10% from the measured ones, but small ones can be far off, and in four salts with nearly degenerate d orbitals Fe's Mössbauer splittings were mostly 1.6 to 3 times too large."}, "notes": ["The gradients are for atoms at rest. Vzz is the tensor's principal value of largest size.", "Spin–orbit coupling is left out, which can move the gradients at and beside Np. In our tests it moved some heavy elements' by next to nothing, and Bi's in Bi₂Se₃ by over half.", "The gradients are those of the magnetic state, whose order, uneven filling of the orbitals or slight distortion can give a site a gradient or an asymmetry that the structure's symmetry forbids. Where it makes a site's atoms differ, the largest is given.", "The remaining notes are on the crystal's structure and ground state.", "A partly filled 5f shell has several states in r²SCAN, and a calculation can end in one that is up to 0.1 eV per atom above the lowest, with another gap and another ranking of the magnetic orders. In our tests, r²SCAN's volumes for metals with moments on uranium, plutonium or americium ran from 6% too small to 15% too large. An order of the 5f electrons can distort a crystal far more here than it really does: in our tests it strained a cubic one by 3.5%.", "The ground state's moments on neptunium are the spins alone, without the orbital moments that spin–orbit coupling brings. The real moments on neptunium, and their order, may be quite different, and in many such metals they vanish.", "DFT can miss strong correlation in the 5f bands of neptunium, so the real states at the Fermi level may be quite different.", "r²SCAN can give a metal moments that are too large, or that the real one lacks, and can choose the wrong order."], "caution": "The crystal's structure or ground state is in some doubt; see the notes after the results.", "structure": {"cell": {"a": 3.494, "c": 9.084}, "sites": [["Np", "3a", 0, 0, 0], ["C", "3b", 0, 0, 0.5]], "relaxed_in": "r²SCAN", "starting_structure": "a calculated one from the Materials Project"}, "values": {"sites": {"Np": {"Vzz_1e21_V_per_m2": null}, "C": {"Vzz_1e21_V_per_m2": -0.49, "asymmetry": 0.0, "Vzz_axis": "along c"}}}, "ground_state": {"method": "r²SCAN", "program": "dft", "energy_above_hull_meV_per_atom": 116, "magnetic_order": "ferromagnetic", "kind_of_order_is_decided_in_this_method": false}, "notes_on_the_results": {"notes": ["In 10²¹ V/m², Vzz comes out as −8.59 (asymmetry 0.00) at Np. That isn't given as a value, since the f shell may be partly filled, and this calculation can't be relied on for which of its orbitals are filled.", "By Löwdin's projections, C's p orbital along the axis of Vzz holds 1.07 electrons, and the two across it 1.04 each on average. These counts move charge from anions to cations, so they compare only between sites with like neighbours, and to about 0.03 electron. In our tests an imbalance of under 0.2 electron followed the gradient poorly.", "The remaining notes are on the crystal's structure and ground state.", "The crystal's relaxation began in space group Fm-3m with 2 atoms in the primitive cell, and didn't keep that symmetry.", "The magnetic order is undecided, since an order that lay near or below parallel spins in rougher runs has no final run on this structure.", "Spin–orbit coupling takes the ground state's density of states at the Fermi level from 0.67 to 0.88 per eV per atom. So large a change may come from a sharp peak, and is then unreliable."]}, "run_times": {"this_property": ["r²SCAN single point with electric field gradients, 2 runs (8 atoms, spin-polarised): 52 s (1,600 k-points) and 87 s (3,456 k-points) on 16 vCPUs (AMD EPYC).", "r²SCAN single point (8 atoms, 2,000 k-points, spin-polarised): 63 s on 16 vCPUs (AMD EPYC).", "Together these used 54 vCPU-minutes."]}}